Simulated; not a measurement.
{"formula": "TiTa3C4", "space_group": "Pm-3m", "property": "phonon-limited electrical resistivity", "method": {"name": "Harmonic phonons and their coupling to the electrons by linear response in PBEsol, with spin–orbit coupling, and then the Boltzmann equation, whose result our own script scales to the converged plasma energy", "program": "dft", "known_error": "In our tests on 16 heavy metals it gave 0.6 to 1.3 times the measured resistivities, and typically 0.85 times."}, "notes": ["The mesh of phonons stands for a supercell 13 Å wide. The electrons' smearing of 0.4 eV, with which the phonons were calculated, can hide a weak charge-density wave. For the sums over the Fermi surface, the phonons and their coupling were interpolated onto a much denser mesh.", "The wire is a square one along an edge of the cubic cell, whose walls scatter every electron diffusely. Wires in other directions may differ: in our two tests on cubic metals, they gave up to 7% more in NiAl, and about twice as much in ReO₃.", "In our tests on 19 superconductors, which were without spin–orbit coupling, λ in PBEsol missed the value inferred from experiment by a factor of 1.4 on average.", "It's in PBEsol since the DFT code's linear response in r²SCAN doesn't take spin–orbit coupling."], "caution": "Some of these results are doubtful; see the notes after them.", "values": {"resistivity_300K_microohm_cm": 15, "resistivity_rise_300K_percent_per_K": 0.43, "resistivity_77K_microohm_cm": 1.8, "resistivity_of_8nm_wire_along_best_of_three_axes_300K_microohm_cm": 21, "current_weighted_mean_free_path_300K_nm": 5.5, "drude_lifetime_300K_fs": 6.4, "electronic_thermal_conductivity_by_wiedemann_franz_300K_W_per_m_K": 48, "plasma_energy_eV": 7.1, "root_mean_square_fermi_speed_1e6_m_per_s": 0.82, "states_of_both_spins_at_fermi_level_per_eV_per_atom": 0.31, "electron_phonon_coupling_lambda": 0.62, "transport_electron_phonon_coupling": 0.79, "phonon_energy_below_which_half_of_the_transport_coupling_lies_meV": 20, "phonon_energy_below_which_half_of_the_resistivity_at_77K_lies_meV": 16}, "structure": {"cell": {"a": 4.433}, "sites": [["Ti", "1a", 0, 0, 0], ["Ta", "3c", 0, 0.5, 0.5], ["C", "1b", 0.5, 0.5, 0.5], ["C", "3d", 0.5, 0, 0]], "relaxed_in": "r²SCAN", "starting_structure": "a calculated one from the Alexandria database"}, "ground_state": {"method": "r²SCAN", "program": "dft", "energy_above_hull_meV_per_atom": 1, "magnetic_order": "none"}, "notes_on_the_results": {"notes": ["The values aren't for the structure given, but for the one to which it relaxes again in PBEsol without spin–orbit coupling, where its volume is 1.6% smaller.", "In μΩ cm, the resistivity is 1207 times the transport coupling, λ_tr, over the square of the plasma energy in eV, times 0.83 for how fully 300 K excites the phonons, and times 0.97 for the rest: the current favours the states that scatter least, and the bands change within kT of the Fermi level. The rise with temperature and the value at 77 K are by Ziman's formula, which at 77 K lay 10 to 80% above the full Boltzmann equation in our tests.", "The mean free path isn't scaled to the converged plasma energy, and its convergence with the mesh for the Fermi surface wasn't checked. With an eighth of the points on the mesh for the Fermi surface, the resistivity comes out 6% higher, and the wire's differs by 4%. That is usually mostly the coarser mesh's own error, and no error bar. The full mesh's density of states is within 3% of the converged one. The phonons' own mesh wasn't refined. The phonons were calculated directly at none of the wavevectors that would double the primitive cell, so an instability there could be missed."]}, "run_times": {"this_property": ["PBEsol single point, 2 runs (8 atoms): 4 s (5×5×5 k-mesh) and 6 s (11×11×11 k-mesh) on 4 vCPUs (AMD EPYC).", "PBEsol relaxation (8 atoms, 500 k-points, 5 steps): 5 s on 4 vCPUs (AMD EPYC).", "PBEsol+SOC DFPT electron–phonon coupling with its ground state, Boltzmann resistivity and Eliashberg equations (8 atoms, 9×9×9 k-mesh, 3×3×3 q-mesh, 20×20×20 fine k- and q-mesh): 2.2 h on 60 vCPUs (Intel Xeon).", "Together these used 130 vCPU-hours."]}}